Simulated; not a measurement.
{"property": "XPS core-level shifts at a defect", "host": "zinc-blende CdTe", "formula": "CdTe", "space_group": "F-43m", "defect": "In on a site of Cd next to P on a site of Te", "symbol": "In_Cd–P_Te(0)", "charge": 0, "series": ["Core-level shifts of P in zinc-blende CdTe", "Core-level shifts of In in zinc-blende CdTe", "Core-level shifts of the host's atoms around a guest on a site of Cd next to P on a site of Te in zinc-blende CdTe"], "method": "Every value is calculated by DFT, and not measured, in the plane-wave PAW program VASP 6.6.1. The cell has 216 sites, on a lattice from r²SCAN in our DFT code, with one mean-value k-point, a cutoff of 320 eV and the PAW files Cd, In_d, P_GW and Te_GW. The start is the lowest state of this charge in an earlier search of many sites, shapes and spins, in r²SCAN and HSE06. Its relaxation is in the meta-GGA r²SCAN, as a closed shell. That state's bonds, charges and core levels are used to choose at most three atoms, within 5.5 Å of the defect. On that structure, r²SCAN, the screened hybrid HSE06 and the GGA PBEsol give each one's binding energy as the difference of two total energies (ΔSCF), without and with a whole core hole. Its electron leaves the cell, the valence electrons relax, and the atoms and the other core electrons are held. The hole has no spin, and there is no spin–orbit coupling. Such an energy holds a constant of the PAW file, so only its shift is given, from a reference in the same supercell. Our own code aligns each cell with the perfect one by its far atoms' core levels, and takes out the potential of a charged defect's images, as Kumagai and Oba's point charges (Phys. Rev. B 89, 195205) in the crystal's calculated static permittivity. Bader charges are from critic2, with the smooth valence density summed in the whole density's basins, so they can differ from all-electron ones. The warm-ups start from neutral atoms' density, which in a charged cell draws a harmless warning from VASP's mixer (BRMIX).", "definitions": "A positive shift is to a higher binding energy. It's that between two peaks of one sample, with one Fermi level, in the limit of few defects. A defect that moves the Fermi level also moves all the peaks together, which isn't counted. A charged defect's own potential is counted, with no screening by free carriers or by a nearby defect of the other sign. The initial-state part is from the Kohn–Sham core level in the ground state, and the screening part is the rest, which is negative where the electrons screen the hole better than at the reference. The final state is the one that an SCF with a closed shell reached, and there are no satellites, widths or intensities. Few atoms lie beside a dilute defect, so a shift doesn't show that its peak could be seen. A small v is a vacancy.", "lab_check": "This method missed its lab check, whose mark was a mean miss of 25%. On 36 shifts of a host's atom with one or two known bonds changed, r²SCAN's mean miss was 0.63 eV, or 56% of the measured shifts' mean size (59% in HSE06 and 52% in PBEsol). Of the 34 that were measured at 0.3 eV or more, it gave 33 the right sign and 1 almost no shift, but it gave the smaller shift of Si–H in silicon the wrong sign. All are lines of O, C, Si, Ge or As, so no metal's line was checked, and none was measured at a lone defect in a bulk crystal. They are of the same bond at a surface, at an interface or in a film, where its strain, screening and charge differ. Our shift was too large in 13 of the 14 where our defect was charged (mostly O–H), and too small in 15 of the 22 where it was neutral. On 6 shifts between two forms of a guest, mostly in heavily doped or implanted samples, r²SCAN's mean miss was 2.55 eV (89%), with every sign right. Most of that miss is from two shifts in SiO₂ between forms of opposite charge, which it made about 2.5 times too large.", "known_error": "In our tests in r²SCAN, a cell about twice as large moved 35 shifts at 16 charged defects by a mean 0.02 eV (1.5% of their mean size) and at most 0.08, and 12 shifts at 6 neutral ones by a mean 0.04 eV (6%) and at most 0.15, at a deep defect in silicon. A cutoff of 600 eV with harder PAW files for the light elements moved 20 shifts by a mean 0.01 eV (0.7%). Like atoms' core levels in the perfect cells differ by up to 0.04 eV, and mostly by under 0.01, so a shift of under 0.1 eV means little. Searching 61 defects again, with three times the random moves, found a lower state at 7 of their 183 stable charges (4%).", "notes": ["In our tests on a few gas molecules, the frozen core of this PAW file for P made P 2p shifts about 8% larger than all-electron ΔSCF's in PySCF."], "lines": [{"line": "P 2p", "atom": "P1", "which": "the defect's own P", "neighbours_in_r²SCAN": "1 In at 2.51 Å and 3 Cd at 2.55 Å", "Bader_charge_in_r²SCAN_e": -0.8, "against": "the line of P_Te(-1) in the same crystal", "shift_eV": {"r²SCAN": 0.65, "HSE06": 0.68, "PBEsol": 0.58}, "agreement_between_methods": "The three methods agree on the sign. They span 0.10 eV, or 16% of their mean size.", "parts_in_r²SCAN_eV": {"initial_state": 0.67, "screening": -0.02}, "alignment_and_images_included_in_r²SCAN_eV": 0.21, "reference_sites_in_r²SCAN": [{"neighbours": "4 Cd at 2.51 Å", "Bader_charge_e": -0.78}]}, {"line": "In 3d", "atom": "In2", "which": "the defect's own In", "neighbours_in_r²SCAN": "1 P at 2.51 Å and 3 Te at 2.87 Å", "Bader_charge_in_r²SCAN_e": 0.86, "against": "the line of In_Cd(+1) in the same crystal", "shift_eV": {"r²SCAN": -0.53, "HSE06": -0.55, "PBEsol": -0.48}, "agreement_between_methods": "The three methods agree on the sign. They span 0.07 eV, or 13% of their mean size.", "parts_in_r²SCAN_eV": {"initial_state": -0.55, "screening": 0.02}, "alignment_and_images_included_in_r²SCAN_eV": -0.21, "reference_sites_in_r²SCAN": [{"neighbours": "4 Te at 2.83 Å", "Bader_charge_e": 0.83}]}, {"line": "Cd 3d", "atom": "Cd4", "which": "the Cd whose bonds the defect changes most, or one of several such, which is on or near a site of its own, 2.6 Å from the nearest part of the defect", "neighbours_in_r²SCAN": "1 P at 2.55 Å and 3 Te at 2.88 to 2.89 Å", "Bader_charge_in_r²SCAN_e": 0.61, "against": "the line of Cd in the perfect crystal", "shift_eV": {"r²SCAN": -0.21, "HSE06": -0.2, "PBEsol": -0.17}, "agreement_between_methods": "The three methods agree on the sign. They span 0.04 eV, or 21% of their mean size.", "parts_in_r²SCAN_eV": {"initial_state": -0.18, "screening": -0.03}, "alignment_and_images_included_in_r²SCAN_eV": 0.0, "reference_sites_in_r²SCAN": [{"neighbours": "4 Te at 2.84 Å", "Bader_charge_e": 0.6}]}], "structure_in_r²SCAN": {"shape": "One P lies on a 4-fold site of Te, with 1 In at 2.51 Å and 3 Cd at 2.55 Å. One In lies 0.30 Å from a 4-fold site of Cd, with 1 P at 2.51 Å and 3 Te at 2.87 Å. Those two atoms are 2.51 Å apart.", "largest_force_eV_per_Å": 0.03, "triplet_above_the_closed_shell_at_this_structure_and_k_point_eV": 1.63, "nearest_and_most_shifted_atoms": {"columns": "atom, x, y and z (Å from the defect's middle), Bader charge (e), and initial-state shift (eV; Cd 3d, In 3d, P 2p and Te 3d) from its own site in the perfect crystal, or for one of the defect's own atoms from its reference", "rows": ["P1 -0.724 -0.725 0.726 -0.80 +0.67", "In2 0.724 0.725 -0.726 +0.86 -0.55", "Cd3 -2.193 -2.192 -0.756 +0.61 -0.18", "Cd4 -2.194 0.755 2.193 +0.61 -0.18", "Cd5 0.757 -2.194 2.194 +0.61 -0.18", "Te6 -0.716 2.482 -2.483 -0.61 +0.24", "Te7 2.482 2.482 0.715 -0.61 +0.24", "Te8 2.482 -0.715 -2.482 -0.61 +0.24", "Te9 -0.710 -3.956 3.956 -0.60 -0.08", "Te10 -3.957 -3.955 0.708 -0.60 -0.08", "Te11 -3.957 -0.709 3.956 -0.60 -0.08", "Te12 -0.766 2.495 3.991 -0.60 -0.06", "Te13 2.496 -0.765 3.991 -0.60 -0.06", "Te14 2.496 -3.991 0.764 -0.60 -0.06", "Te15 -0.766 -3.991 -2.497 -0.60 -0.06", "Te16 -3.992 2.496 0.765 -0.60 -0.06", "Cd17 4.158 0.921 -4.159 +0.60 +0.10", "Cd18 0.920 4.159 -4.159 +0.60 +0.10"]}, "references": {"In_Cd(+1)": "One In lies on a 4-fold site of Cd, with 4 Te at 2.83 Å.", "P_Te(-1)": "One P lies on a 4-fold site of Te, with 4 Cd at 2.51 Å."}, "primitive_cell_Å": ["3.2787 -3.2787 0.0000", "-3.2787 0.0000 -3.2787", "3.2787 3.2787 0.0000"], "supercell_matrix": [[-3, -6, -3], [-3, 0, 3], [-3, 0, -3]], "nearest_image_Å": 19.7}, "run_times": ["r²SCAN relaxation in VASP, with core levels and a triplet's single point, 3 runs (216 atoms): 1,896 to 2,159 s each on 16 vCPUs (Intel Xeon).", "r²SCAN relaxation of the perfect cell in VASP, with core levels (216 atoms): 1,719 s on 16 vCPUs (AMD EPYC).", "r²SCAN single point in VASP, and its Bader charges in critic2, 4 runs (216 atoms): 1,144 to 2,111 s each on 16 vCPUs (AMD EPYC, Intel Xeon).", "r²SCAN single points without a core hole and with each, in VASP, from a semilocal warm-up, 5 runs (216 atoms): 1,586 to 8,109 s each on 16 vCPUs (AMD EPYC, Intel Xeon).", "HSE06 single point without a core hole, in VASP, from a semilocal warm-up, 4 runs (216 atoms): 4,757 to 7,126 s each on 16 vCPUs (AMD EPYC, Intel Xeon).", "HSE06 single point with a core hole, in VASP, from a semilocal warm-up, 7 runs (216 atoms): 4,363 to 9,450 s each on 16 vCPUs (AMD EPYC, Intel Xeon).", "PBEsol single points without a core hole and with each, in VASP, from a semilocal warm-up, 5 runs (216 atoms): 1,020 to 4,533 s each on 16 vCPUs (AMD EPYC, Intel Xeon).", "PBEsol single point without a core hole, in VASP, from a semilocal warm-up (216 atoms): 646 s on 16 vCPUs (Intel Xeon)."]}